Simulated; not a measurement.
{"formula": "CaYAu6", "space_group": "C2/m", "property": "electric field gradients and quadrupole couplings", "method": {"name": "r²SCAN", "program": "dft", "known_error": "These runs use's own PAW data, which differ from the ground state's."}, "notes": ["The gradients are for atoms at rest. Vzz is the tensor's principal value of largest size. A coupling is the size of eQVzz/h, for the isotope's tabulated quadrupole moment Q (Stone, IAEA, INDC(NDS)-0833, 2021). A site's number counts its element's sites in the structure's order.", "Spin–orbit coupling is left out, which can move the gradients at and beside Au. In our tests it moved some heavy elements' by next to nothing, and Bi's in Bi₂Se₃ by over half."], "caution": "Some of these results are doubtful; see the notes after them.", "values": {"sites": {"Ca": {"Vzz_1e21_V_per_m2": -0.28, "asymmetry": 0.71, "isotope": "43Ca", "quadrupole_coupling_size_MHz": 0.272, "highest_NQR_line_MHz": 0.055}, "Y": {"Vzz_1e21_V_per_m2": 0.8, "asymmetry": 0.28}, "Au1": {"Vzz_1e21_V_per_m2": 4.57, "asymmetry": 0.53, "Vzz_axis": "at 38° to its shortest bond (to Y)", "isotope": "197Au", "quadrupole_coupling_size_MHz": 60.5, "highest_NQR_line_MHz": 31.6}, "Au2": {"Vzz_1e21_V_per_m2": 3.64, "asymmetry": 0.77, "Vzz_axis": "at 45° to its shortest bond (to Au)", "isotope": "197Au", "quadrupole_coupling_size_MHz": 48.2, "highest_NQR_line_MHz": 26.4}, "Au3": {"Vzz_1e21_V_per_m2": -12.4, "asymmetry": 0.01, "Vzz_axis": "at 47° to its shortest bond (to Au)", "isotope": "197Au", "quadrupole_coupling_size_MHz": 164, "highest_NQR_line_MHz": 82.2}}}, "structure": {"cell": {"a": 9.214, "b": 4.439, "c": 8.866, "beta": 118.73}, "sites": [["Ca", "2a", 0, 0, 0], ["Y", "2c", 0, 0, 0.5], ["Au", "4i", 0.2484, 0, 0.8733], ["Au", "4i", 0.2515, 0, 0.3763], ["Au", "4i", 0.4984, 0, 0.2503]], "relaxed_in": "r²SCAN", "starting_structure": "a calculated one from the Alexandria database"}, "ground_state": {"method": "r²SCAN", "program": "dft", "energy_above_hull_meV_per_atom": 54, "magnetic_order": "none"}, "notes_on_the_results": {"notes": ["At Au2, a coarser mesh of k-points changes the gradient by 5%.", "By Löwdin's projections in the DFT code, Au1's d orbitals hold 9.72 electrons, and dxy + dx²−y² − (dxz + dyz)/2 − dz² is +0.02, with z along the axis of Vzz; Au2's d orbitals hold 9.69 electrons, and dxy + dx²−y² − (dxz + dyz)/2 − dz² is +0.02, with z along the axis of Vzz; Au3's d orbitals hold 9.73 electrons, and dxy + dx²−y² − (dxz + dyz)/2 − dz² is −0.03, with z along the axis of Vzz. These counts move charge from anions to cations, so they compare only between sites with like neighbours, and to about 0.03 electron. A positive imbalance makes Vzz more positive, but uneven p orbitals, which aren't counted, often outweigh it.", "The gradient at Au1, Au2 and Au3 is less sure than the known error says. Those of linear gold(I) were 11 to 38% too small, and those of square-planar gold(III) up to 1.9 mm/s off, most of all where the measured one is near zero.", "At Ca and Y, a coarser mesh of k-points may change the gradient by up to a quarter, or by 0.04 × 10²¹ V/m² where it is small."]}, "run_times": {"this_property": ["r²SCAN single point with electric field gradients (8 atoms, 2,700 k-points): 49 s on 16 vCPUs (Intel Xeon).", "r²SCAN single point with electric field gradients on a coarser k-mesh as a check (8 atoms, 1,152 k-points): 2.8 min on 4 vCPUs (Intel Xeon).", "r²SCAN single point (8 atoms, 648 k-points): 12 s on 16 vCPUs (AMD EPYC).", "Together these used 27 vCPU-minutes."]}}